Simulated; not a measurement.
{"formula": "Cs3Ca2PuCl9", "space_group": "P-3m1", "property": "refractive index and optical absorption", "method": {"name": "r²SCAN+rVV10 by independent particles, moved to HSE06's gap, without excitons, local fields, phonons or spin–orbit coupling", "program": "dft", "known_error": "In our test on PbTe, whose gap spin–orbit coupling nearly closes, this method falsely made it a solar cell of 28% efficiency."}, "notes": ["Spin–orbit coupling, which is left out, splits a partly filled f shell, and may change the gap and this spectrum markedly.", "The onsets share the error of HSE06's gap. We have no test on such magnets, and in our tests on four magnetic dioxides of actinides HSE06 missed the measured gap by 0.3 eV on average.", "The remaining notes are on the crystal's structure and ground state.", "A partly filled 5f shell has several states in r²SCAN, and a calculation can end in one that is up to 0.1 eV per atom above the lowest, with another gap and another ranking of the magnetic orders. In our tests, r²SCAN put plutonium's dihalides, Pu₂Cl₅ and Pu₂Br₅ 50 to 150 meV per atom below mixtures of the metal and the trihalide. That is doubtful, since a study of the phase diagram of Pu and PuCl₃ found no lower chloride (Los Alamos report LADC-5728).", "r²SCAN puts the filled 5f levels of plutonium too high and the empty ones too low, so the real gap may be much wider than r²SCAN's, as it was by 1.5 to 2 eV in our tests of three dioxides.", "The ground state's two gaps alone don't show whether spin–orbit coupling has inverted the bands.", "With spin–orbit coupling a gap in r²SCAN+rVV10 is usually too narrow, unless the bands are inverted, so it needn't be nearer the real one than the gap without.", "r²SCAN+rVV10 can choose the wrong magnetic order, or give one to a crystal that really has none."], "caution": "Some of these results are doubtful; see the notes after them.", "structure": {"cell": {"a": 7.688, "c": 9.434}, "sites": [["Cs", "1a", 0, 0, 0], ["Cs", "2d", "1/3", "2/3", 0.3327], ["Ca", "2d", "1/3", "2/3", 0.8399], ["Pu", "1b", 0, 0, 0.5], ["Cl", "3e", 0.5, 0, 0], ["Cl", "6i", 0.1706, 0.8294, 0.6729]], "relaxed_in": "r²SCAN+rVV10", "starting_structure": "a calculated one from the Alexandria database"}, "values": {"refractive_index_at_long_wavelengths": 1.74, "electronic_permittivity": 3.03, "refractive_index_at_589_nm": 1.72, "refractive_index_at_589_nm_by_polarisation": {"across c": 1.7, "along c": 1.77}, "birefringence_at_long_wavelengths": 0.01, "birefringence_at_589_nm": 0.237, "abbe_number": null, "onset_of_direct_absorption_at_1_per_μm_eV": 1.76, "onset_above_band_gap_eV": 0.06, "onset_of_direct_absorption_at_10_per_μm_eV": 7.5, "direct_absorption_at_589_nm_per_μm": 4.6, "efficiency_of_an_ideal_solar_cell_0.5_μm_thick_by_direct_absorption_percent": 26.2}, "ground_state": {"method": "r²SCAN+rVV10", "program": "dft", "energy_above_hull_meV_per_atom": 20, "magnetic_order": "antiferromagnetic", "kind_of_order_is_decided_in_this_method": false}, "notes_on_the_results": {"notes": ["Spin–orbit coupling takes much of r²SCAN+rVV10's gap, so this spectrum, which lacks it, may be far from the real one.", "Every transition is moved up by 1.10 eV, which makes the least direct gap 1.70 eV, as in HSE06. That is also its band gap.", "The transition across r²SCAN+rVV10's least direct gap is forbidden or nearly so: its Kane energy 2|p|²/m is under 0.01 eV. No transition at that point up to 3.0 eV higher has a mean Kane energy of 1 eV.", "The polarisations' onsets lie close together: their spread, from where one reaches 1 per μm to where all do, is 0.07 eV.", "Up to 9 eV, the mean ε₂, smoothed by 0.1 eV, has peaks of 0.79 at 2.0 eV, 0.79 at 2.7 eV, 0.37 at 3.8 eV and 4.6 at 8.7 eV.", "Light of 589 nm lies above the direct gap, so the index there is the real part of a complex one, which we haven't tested and which can change fast with the wavelength. The mean index doesn't rise from 656 nm to 486, where it is 1.87 and 1.80, so it has no Abbe number.", "Sunlight (AM1.5G) offers 22.5 mA/cm² above the band gap of 1.70 eV, of which a film 500 nm thick on a mirror, with no reflection at its front, absorbs 20.4. With only the radiative loss of a perfect absorber with that gap, a film's efficiency would be 26.2%. That is as uncertain as the absorption near the edge.", "The shift exceeds the gap that it corrects, so the strength of the absorption near the edge is uncertain. Where that absorption is strong, the index is uncertain too, even at long wavelengths. In a magnet one shift for all transitions is crude, and those within an ion's own shell, which colour many such crystals, are missing. Its magnetic order, with its orbitals, has less symmetry than the given structure, and so adds to any difference between polarisations. Domains, or warmth, would average that part out. With Pu, spin–orbit coupling could lower the edge by anything from almost nothing to about 1.2 eV, and no value from this spectrum is corrected for that. If p, d or f levels of Pu form a band edge, spin–orbit coupling mixes them, which can brighten a weak or forbidden transition, though not one that parity forbids. r²SCAN+rVV10 misplaces the f levels of Pu, so the transitions from or to them are unreliable.", "The order of its spins splits polarisations that the given structure makes alike, so the spread of the onsets is unsure, and the birefringence may owe something to that order.", "The remaining notes are on the crystal's structure and ground state.", "The ground state's moments on plutonium are the spins alone, without the orbital moments that spin–orbit coupling brings. The real moments on plutonium, and their order, may be quite different, or they may vanish.", "The magnetic order is undecided, since the lowest states are too close to rank with confidence.", "A distortion to a lower symmetry shifts atoms by up to 0.01 Å, which is averaged out in the structure that is given."]}, "run_times": {"this_property": ["HSE06 single point with band energies, 2 runs (30 atoms, 6 k-points, bands at 6 k-points, spin-polarised): 19 to 29 min each on 32 vCPUs (Intel Xeon).", "PBEsol+U single point, 2 runs (30 atoms, 4 k-points, spin-polarised): 63 to 95 s each on 4 vCPUs (Intel Xeon).", "PBEsol+U search for the lowest filling of the orbitals (30 atoms, 4 k-points, spin-polarised, light settings): 9.7 min on 4 vCPUs (Intel Xeon).", "r²SCAN+rVV10 single point with independent-particle optics, with its SCF unconverged (30 atoms, 40 k-points, 210 empty bands, spin-polarised): 5.5 min on 16 vCPUs (AMD EPYC).", "r²SCAN+rVV10 single point with independent-particle optics (30 atoms, 40 k-points, 210 empty bands, k·p interpolation between the k-points, spin-polarised): 75 min on 32 vCPUs (Intel Xeon).", "r²SCAN+rVV10 single point with independent-particle optics (30 atoms, 40 k-points, 1 k-point for the optics, 93 empty bands, spin-polarised): 18 min on 16 vCPUs (Intel Xeon).", "Together these used 73 vCPU-hours."]}}